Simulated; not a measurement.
{"material": "amorphous SiO₂/largely crystalline HfO₂ with an oxide layer of 75% La and 25% Al", "family": "dipole layers between amorphous silica and largely crystalline hafnia", "design": {"dopant": "La", "codopant": "Al", "share": 25}, "added_cations_1e14_per_cm2": {"Al": 1.81, "La": 5.44}, "method": "Learned potentials made this structure. NEP89 quenched the two films, and PET-MAD relaxed them, and then, with every mass set to 25 u, melted the middle of the stack at 5000 K, held it at 3200 K for 4.5 ps, cooled it to 1400 K in 9 ps and then to 100 K, and relaxed it. r²SCAN at 500 eV (PAW, Γ point, dipole correction) then relaxed it for up to 12 steps, towards 0.12 eV/Å. Atoms tagged 0 stayed where the potentials put them, and those tagged 2 moved as one body. The undoped stacks' and crystalline oxides' values were calculated beforehand in the DFT code, with the same PAW files. A threshold shift is the vacuum step of a blank, which is the same stack with a layer of HfO₂, less this stack's.", "check_against_measurements": "This method missed its check: for six elements, differences between mean shifts were 0.32 V off, where 0.25 was allowed and predicting no change gives 0.44. That supports a large change's direction, and not its size. The other quantities are unchecked. Measured with Al alone, in other stacks: +40 mV for each 10¹⁴/cm² (Suarez-Segovia et al., IEEE Electron Device Letters), and +0.12 V for 0.56 nm of its oxide (Zheng et al., IEEE Transactions on Electron Devices, 2022).", "limits": "There is no silicon channel, gate metal or fixed charge, and the layer was put at the interface by hand. The potentials have no explicit long-range electrostatics. PET-MAD's energies favour large dipoles more than r²SCAN's do, so it probably exaggerates differences between layers. The slab's free faces can set its gap. The melt's height is fixed by an assumed volume for each oxide, which the added thickness mostly repeats.", "note": "This is one small glass. Its step scatters from glass to glass by 0.6 to 1.2 V, depending on the layer, so only the mean of many is a prediction. A state's shares are as the DFT code divides it among the atoms, and another division would give other shares.", "zero_of_the_shifts": "The blank only adds HfO₂ to HfO₂, which should shift nothing, yet its vacuum step lies 0.26 ± 0.05 V from that of the stack with no layer, for an unknown cause. So the zero of these shifts is unsure by about that much, and those from the blank were mostly more negative than the measured ones.", "threshold_shift_of_all_cells_V": {"mean": -0.486, "standard_error": 0.073, "cells": 128, "mean_from_the_stack_with_no_layer": -0.221}, "r2SCAN": {"vacuum_step_hafnia_less_silica_eV": -2.389, "slab_gap_eV": 3.656, "highest_filled_state_shares": {"O": 0.94, "Si": 0.03, "Hf": 0.0, "La": 0.03, "Al": 0.0}, "lowest_empty_state_shares": {"O": 0.39, "Si": 0.0, "Hf": 0.6, "La": 0.01, "Al": 0.0}, "threshold_shift_V": 1.159, "largest_force_left_eV_per_angstrom": 0.089, "dopants": {"Al": {"effective_coordination_number": 3.98, "oxygen_bond_angstrom": 1.758, "share_of_its_oxygens_on_Si": 0.5, "share_of_its_oxygens_on_Hf": 0.5}, "La": {"effective_coordination_number": 4.74, "oxygen_bond_angstrom": 2.402, "share_of_its_oxygens_on_Si": 0.56, "share_of_its_oxygens_on_Hf": 0.48}}, "Si_O_Si_bridges": 40, "oxygens_on_one_Si": 16, "O_O_bonds": 0}, "structure_from_the_learned_potentials": {"cell_angstrom": [10.5, 10.5, 29.0], "elements": "O Si O O Si Si O O O O O Si O Si O Si O O Si O O O O Si Si O Si O Si O Si O O O Si Si O O Si O O O Si O Si O Si Si Si O O O Si Si O O O Si O O O O O O O Si O O O O O O O O O Hf Hf O O O O O O O O Hf O O O O O O O Hf O O O O O O Hf Hf O O O O Hf O Hf Hf O O O Hf Hf O O O O Hf O O O Hf O Hf O O O Hf Hf Hf O Hf O Hf O Hf Hf Hf Hf O O Hf La La O La O O La O O O O La O La O O Al Al O O", "tags": "10000011001001100010110110111100101010111001000100110000111000100000101021221112222212211222121221111221111112211112122111212222222222111122111111111111111111111111", "positions_angstrom": [[8.441, 9.316, 9.487], [5.124, 1.172, 6.092], [5.323, 3.706, 8.43], [8.865, 1.651, 5.795], [7.66, 2.62, 6.314], [10.136, 1.412, 6.765], [5.804, 4.684, 15.874], [3.913, 0.417, 10.338], [8.237, 4.099, 6.062], [4.528, 6.225, 8.436], [0.088, 8.166, 12.116], [8.641, 9.618, 7.922], [7.549, 8.554, 5.071], [4.734, 1.524, 11.187], [3.677, 2.744, 11.486], [0.167, 6.698, 8.456], [8.772, 8.165, 7.22], [3.753, 8.69, 8.897], [2.916, 10.026, 9.363], [9.89, 0.076, 7.644], [9.437, 3.955, 10.32], [5.582, 1.585, 12.569], [0.75, 8.021, 7.66], [9.626, 7.06, 11.416], [1.176, 9.468, 11.949], [2.434, 0.303, 7.956], [7.304, 8.63, 10.457], [8.082, 7.481, 11.318], [2.417, 3.669, 10.871], [3.236, 4.493, 9.764], [5.025, 7.752, 8.481], [9.002, 6.321, 5.252], [6.043, 1.884, 10.183], [10.246, 2.674, 7.794], [2.971, 1.959, 15.432], [6.013, 2.256, 8.627], [4.484, 1.394, 15.198], [3.163, 4.462, 7.033], [10.2, 2.688, 9.529], [2.006, 4.654, 12.051], [6.781, 9.787, 11.394], [3.552, 1.296, 5.712], [1.809, 5.321, 6.731], [6.905, 7.108, 15.331], [9.44, 5.14, 6.28], [1.423, 5.681, 8.284], [2.34, 0.419, 6.346], [9.181, 4.111, 11.958], [8.935, 7.883, 5.612], [7.305, 10.165, 7.198], [1.66, 9.656, 10.36], [7.604, 3.852, 12.419], [4.047, 4.688, 8.425], [1.264, 8.144, 6.111], [5.156, 1.198, 7.73], [0.493, 4.634, 6.01], [6.187, 7.882, 9.577], [7.711, 8.555, 15.254], [9.386, 1.424, 10.08], [9.471, 5.82, 7.758], [0.996, 1.225, 5.941], [10.416, 8.448, 5.207], [9.698, 5.665, 12.276], [2.024, 6.709, 5.864], [6.22, 2.295, 5.602], [6.49, 9.203, 6.15], [7.465, 2.416, 7.918], [5.609, 8.139, 7.005], [10.308, 6.942, 9.968], [2.268, 9.375, 5.824], [1.263, 2.794, 10.102], [5.518, 10.246, 5.415], [4.43, 5.04, 23.879], [0.402, 5.015, 20.278], [6.915, 10.289, 22.112], [8.39, 3.289, 23.498], [6.618, 1.582, 18.449], [0.459, 8.569, 20.295], [3.872, 5.782, 17.422], [1.665, 3.286, 22.113], [4.432, 8.538, 23.876], [6.912, 3.29, 22.116], [9.637, 3.298, 21.911], [4.433, 1.539, 23.876], [0.061, 2.969, 17.94], [5.8, 5.04, 22.406], [4.39, 10.291, 21.919], [2.311, 1.205, 16.71], [7.312, 9.288, 16.698], [1.665, 6.786, 22.115], [1.99, 1.534, 23.926], [9.685, 1.541, 23.865], [5.55, 1.576, 20.253], [0.551, 5.036, 22.398], [0.36, 0.262, 12.514], [7.244, 8.54, 23.927], [1.989, 5.034, 23.928], [0.117, 1.59, 20.232], [8.469, 8.451, 20.154], [7.109, 1.514, 16.459], [9.068, 2.284, 16.506], [0.554, 8.535, 22.396], [4.386, 6.791, 21.921], [8.117, 2.873, 18.524], [5.669, 8.522, 20.21], [2.039, 1.997, 14.145], [5.66, 10.358, 15.794], [2.519, 3.486, 18.731], [7.191, 8.681, 18.643], [0.555, 1.535, 22.395], [7.245, 1.538, 23.926], [7.936, 0.151, 19.04], [6.896, 9.663, 14.359], [4.221, 10.058, 19.763], [1.487, 1.587, 18.472], [1.99, 8.537, 23.927], [5.174, 3.074, 18.116], [6.914, 6.789, 22.117], [1.667, 10.287, 22.11], [4.918, 6.805, 15.711], [5.979, 7.078, 18.073], [8.753, 7.5, 17.911], [9.683, 5.041, 23.872], [9.608, 3.56, 19.797], [9.685, 8.538, 23.867], [8.391, 6.787, 23.5], [4.385, 3.294, 21.921], [9.637, 6.79, 21.911], [7.243, 5.039, 23.929], [3.135, 3.285, 23.505], [8.391, 10.288, 23.497], [5.802, 1.538, 22.405], [9.64, 10.29, 21.911], [3.137, 10.285, 23.502], [1.51, 6.691, 15.478], [4.096, 3.139, 19.859], [4.954, 4.992, 20.134], [9.829, 6.861, 19.691], [3.137, 6.785, 23.505], [5.803, 8.54, 22.404], [4.526, 6.851, 19.412], [8.527, 5.247, 19.443], [4.301, 6.021, 14.041], [9.735, 10.12, 19.865], [8.046, 1.056, 11.818], [7.737, 5.461, 17.177], [9.272, 8.341, 15.093], [1.397, 4.971, 17.003], [4.51, 8.735, 15.778], [0.663, 6.732, 18.146], [2.068, 6.626, 13.245], [3.229, 3.548, 15.865], [3.275, 8.425, 19.232], [2.999, 1.157, 19.749], [0.263, 10.455, 18.139], [5.506, 3.779, 13.517], [9.961, 1.363, 15.072], [0.456, 8.457, 16.566], [2.366, 8.879, 12.846], [9.117, 4.112, 15.968], [0.416, 1.667, 13.602], [4.5, 4.152, 16.914], [5.359, 10.382, 18.075], [9.989, 2.925, 12.738]]}, "structure_after_r2SCAN": {"cell_angstrom": [10.5, 10.5, 29.0], "elements": "O Si O O Si Si O O O O O Si O Si O Si O O Si O O O O Si Si O Si O Si O Si O O O Si Si O O Si O O O Si O Si O Si Si Si O O O Si Si O O O Si O O O O O O O Si O O O O O O O O O Hf Hf O O O O O O O O Hf O O O O O O O Hf O O O O O O Hf Hf O O O O Hf O Hf Hf O O O Hf Hf O O O O Hf O O O Hf O Hf O O O Hf Hf Hf O Hf O Hf O Hf Hf Hf Hf O O Hf La La O La O O La O O O O La O La O O Al Al O O", "tags": "10000011001001100010110110111100101010111001000100110000111000100000101021221112222212211222121221111221111112211112122111212222222222111122111111111111111111111111", "positions_angstrom": [[8.451, 9.311, 9.49], [5.124, 1.172, 6.092], [5.323, 3.706, 8.43], [8.865, 1.651, 5.795], [7.66, 2.62, 6.314], [10.136, 1.412, 6.765], [5.948, 4.656, 15.5], [3.884, 0.364, 10.335], [8.237, 4.099, 6.062], [4.528, 6.225, 8.436], [0.165, 8.102, 12.048], [8.641, 9.618, 7.922], [7.549, 8.554, 5.071], [4.781, 1.418, 11.153], [3.772, 2.701, 11.401], [0.167, 6.698, 8.456], [8.772, 8.165, 7.22], [3.753, 8.69, 8.897], [2.903, 10.012, 9.331], [9.89, 0.076, 7.644], [9.6, 4.002, 10.218], [5.628, 1.485, 12.528], [0.75, 8.021, 7.66], [9.602, 7.056, 11.41], [1.154, 9.45, 11.836], [2.434, 0.303, 7.956], [7.274, 8.632, 10.415], [8.083, 7.589, 11.389], [2.454, 3.566, 10.826], [3.223, 4.502, 9.764], [5.025, 7.752, 8.481], [9.002, 6.321, 5.252], [6.055, 1.848, 10.162], [10.246, 2.674, 7.794], [3.085, 1.875, 15.044], [6.013, 2.256, 8.627], [4.571, 1.281, 14.906], [3.163, 4.462, 7.033], [10.254, 2.665, 9.49], [1.99, 4.507, 12.02], [6.622, 9.826, 11.201], [3.552, 1.296, 5.712], [1.809, 5.321, 6.731], [7.047, 7.071, 14.82], [9.44, 5.14, 6.28], [1.423, 5.681, 8.284], [2.34, 0.419, 6.346], [9.25, 4.077, 11.828], [8.935, 7.883, 5.612], [7.305, 10.165, 7.198], [1.623, 9.599, 10.258], [7.67, 3.752, 12.189], [4.047, 4.688, 8.425], [1.264, 8.144, 6.111], [5.156, 1.198, 7.73], [0.493, 4.634, 6.01], [6.217, 7.788, 9.554], [7.887, 8.5, 14.778], [9.368, 1.464, 10.056], [9.471, 5.82, 7.758], [0.996, 1.225, 5.941], [10.416, 8.448, 5.207], [9.646, 5.643, 12.221], [2.024, 6.709, 5.864], [6.22, 2.295, 5.602], [6.49, 9.203, 6.15], [7.465, 2.416, 7.918], [5.609, 8.139, 7.005], [10.229, 6.939, 9.942], [2.268, 9.375, 5.824], [1.334, 2.662, 10.051], [5.518, 10.246, 5.415], [4.536, 4.895, 23.403], [0.507, 4.904, 19.817], [7.021, 10.144, 21.636], [8.496, 3.144, 23.023], [6.72, 1.465, 17.981], [0.577, 8.428, 19.829], [3.985, 5.687, 17.031], [1.771, 3.141, 21.637], [4.538, 8.393, 23.4], [7.018, 3.145, 21.64], [9.743, 3.152, 21.435], [4.539, 1.394, 23.4], [0.173, 2.863, 17.53], [5.906, 4.895, 21.93], [4.496, 10.146, 21.443], [2.381, 1.13, 16.296], [7.453, 9.206, 16.217], [1.771, 6.64, 21.639], [2.096, 1.389, 23.45], [9.791, 1.396, 23.389], [5.674, 1.433, 19.787], [0.657, 4.891, 21.922], [0.263, 0.214, 12.313], [7.35, 8.395, 23.451], [2.095, 4.888, 23.452], [0.228, 1.456, 19.781], [8.572, 8.331, 19.698], [7.226, 1.442, 15.995], [9.174, 2.229, 16.133], [0.66, 8.39, 21.92], [4.492, 6.646, 21.445], [8.221, 2.739, 18.102], [5.792, 8.387, 19.736], [2.148, 1.894, 13.762], [5.837, 10.305, 15.291], [2.628, 3.375, 18.297], [7.308, 8.604, 18.167], [0.661, 1.39, 21.919], [7.351, 1.393, 23.45], [8.079, 0.044, 18.551], [7.157, 9.669, 13.881], [4.356, 9.913, 19.278], [1.601, 1.475, 18.055], [2.096, 8.392, 23.451], [5.272, 2.939, 17.656], [7.02, 6.644, 21.641], [1.773, 10.141, 21.634], [5.084, 6.769, 15.33], [6.106, 6.99, 17.541], [8.895, 7.48, 17.446], [9.789, 4.896, 23.396], [9.716, 3.458, 19.329], [9.791, 8.392, 23.391], [8.497, 6.642, 23.024], [4.491, 3.149, 21.445], [9.743, 6.645, 21.435], [7.349, 4.894, 23.453], [3.241, 3.14, 23.029], [8.497, 10.142, 23.021], [5.908, 1.393, 21.929], [9.746, 10.144, 21.435], [3.243, 10.14, 23.026], [1.751, 6.63, 15.05], [4.211, 3.002, 19.388], [5.094, 4.861, 19.673], [9.947, 6.754, 19.196], [3.243, 6.64, 23.029], [5.909, 8.394, 21.928], [4.654, 6.701, 18.894], [8.669, 5.144, 18.883], [4.476, 5.998, 13.641], [9.852, 9.988, 19.395], [8.082, 0.935, 11.789], [7.971, 5.488, 16.591], [9.442, 8.239, 14.65], [1.499, 4.855, 16.505], [4.694, 8.679, 15.317], [0.738, 6.602, 17.622], [2.3, 6.637, 12.844], [3.378, 3.472, 15.437], [3.424, 8.29, 18.734], [3.136, 1.022, 19.287], [0.441, 10.298, 17.72], [5.567, 3.814, 13.156], [10.123, 1.194, 14.84], [0.676, 8.429, 16.054], [2.368, 8.987, 12.766], [9.361, 4.035, 15.531], [0.488, 1.615, 13.354], [4.636, 4.08, 16.502], [5.521, 10.237, 17.61], [10.037, 2.901, 12.626]]}, "run_times": ["melt and quench of 2 cells with the learned potential PET-MAD, 64 runs (164 atoms): 2,437 to 4,564 s each on 4 vCPUs (AMD EPYC, Intel Xeon).", "r²SCAN relaxation, 128 runs (164 atoms): 139 to 1,220 s each on 16 vCPUs (AMD EPYC, Intel Xeon).", "HSE06 single point, 4 runs (164 atoms): 522 to 1,167 s each on 16 vCPUs (AMD EPYC, Intel Xeon)."]}